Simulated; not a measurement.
{"formula": "Mg4Mo2O9", "space_group": "C2/c", "property": "band gap and magnetic moments under pressure", "method": {"name": "r²SCAN+U (U = 2.7 eV on Mo), from cells of slightly less and more volume with the shape and atoms relaxed, at 0 K", "program": "dft", "known_error": "In our tests of r²SCAN on nine mostly stiff crystals without moments, the gap's dE/d ln V was on average 1.0 eV from the measured one and its dE/dP 7 meV per GPa, though a soft crystal's error per GPa can be many times that, and those tests say nothing of a magnet's slopes."}, "notes": ["The remaining notes are on the crystal's structure and ground state.", "The gap in r²SCAN+U may be too narrow, but a U on Mo or W can also open a gap in a crystal that is really a metal.", "r²SCAN+U can choose the wrong magnetic order, or give one to a crystal that really has none.", "A U can give moments to a compound with one d electron that really has none, as it does the metal SrVO₃, and VO₂, whose ions really pair."], "caution": "Some of these results are doubtful; see the notes after them.", "values": {"gap_slope_with_pressure_meV_per_GPa": -3.1, "gap_slope_with_log_volume_eV": 0.48, "least_direct_gap_slope_with_log_volume_eV": null, "log_moment_slope_with_log_volume": 0.28, "hydrostatic_bulk_modulus_GPa": 155}, "structure": {"cell": {"a": 8.921, "b": 5.126, "c": 13.959, "beta": 90.92}, "sites": [["Mg", "8f", 0.1617, 0.0063, 0.4821], ["Mg", "8f", 0.1657, 0.0009, 0.6895], ["Mo", "8f", 0.0011, 0.4944, 0.644], ["O", "4e", 0, 0.7945, 0.25], ["O", "8f", 0.0233, 0.1686, 0.082], ["O", "8f", 0.1429, 0.3561, 0.2488], ["O", "8f", 0.1661, 0.3187, 0.5863], ["O", "8f", 0.1669, 0.3619, 0.9134]], "relaxed_in": "r²SCAN+U (U = 2.7 eV on Mo)", "starting_structure": "a calculated one from the Alexandria database"}, "ground_state": {"method": "r²SCAN+U", "program": "dft", "energy_above_hull_meV_per_atom": 41, "band_gap_eV": 1.45, "magnetic_order": "ferromagnetic"}, "notes_on_the_results": {"notes": ["With 2% less and more volume (steps of 0.02 in ln V), and the shape and atoms relaxed, in the same magnetic order, the pressure changes by +3.25 and −2.95 GPa, which is a bulk modulus of 155 GPa. Each 1% of volume changes a by 0.28%, b by 0.33% and c by 0.39%, and the angles too.", "The r²SCAN+U gap changes by −8 meV when squeezed and by +11 meV when stretched, so dE/d ln V is 0.48 eV and dE/dP is −3.1 meV per GPa.", "The least direct gap changes by −26 meV when squeezed and by +13 meV when stretched. Those make no single slope. The squeezed side alone gives a dE/d ln V of 1.28 eV and the stretched side 0.64, and neither counts as a result.", "The integral of the spin density's size, which is 0.15 μB per atom, changes by −0.56% when squeezed and by +0.55% when stretched, so d ln m/d ln V is 0.28. The net moment doesn't change.", "A slope of under 1 eV in the volume is within the method's error, so even its sign is unsure.", "The remaining notes are on the crystal's structure and ground state.", "A U works against bonds between atoms of Mo or W, and favours moments in their place: in our tests with r²SCAN, it removed the pairs of MoO₂'s measured structure, and took the real La₂Mo₂O₇ from 9 to 67 meV per atom above the hull. Here such atoms have moments and lie near enough to bond, so those moments, the structure and any gap may be false, and the crystal may seem more stable than it is."]}, "run_times": {"this_property": ["r²SCAN+U relaxation in a fixed cell, 7 runs (30 atoms, 120 k-points, spin-polarised): from 34 s (2 steps) to 2.1 min (7 steps) on 16 vCPUs (AMD EPYC), summing to 10 min.", "r²SCAN+U single point with band energies, 3 runs (30 atoms, 120 k-points, spin-polarised): from 30 s (bands at 36 k-points) to 50 s (bands at 37 k-points) on 16 vCPUs, summing to 1.9 min.", "Together these used 3.2 vCPU-hours."]}}